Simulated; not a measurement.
{"formula": "Cu3Si", "space_group": "I4/mmm", "property": "orbital make-up of the electronic states", "method": {"name": "r²SCAN, with Löwdin's projections of the states", "program": "our DFT code", "known_error": "In our tests on 61 crystals, our DFT code and VASP agreed within 0.05 eV on a centre and 1 point on a share nine times in ten, but another choice of orbitals often changes a share by 10 to 60% of itself, and typically moves a centre by 0.1 eV, or by 0.3 for an early metal's d and 0.7 for a metal's p."}, "notes": ["Our DFT code projects the states on free atoms' orbitals, made orthogonal by Löwdin's method, and our own script averages over energy, so counts and shares are approximate.", "A shell's centre is the mean energy of the middle 80% of its filled states, over all its element's atoms, and its marks are the means around their 10% and 90% points. Its count includes its share of the bonds, so a formally empty shell has one too.", "Energies are from the Fermi level, and states are counted down to −12 eV, or −17 for Si 3p. A shell may have gaps between its marks, so its centre is a mean and needn't be a level. Weight in a distant band can pull a mark far out, and the centre too.", "Densities of states are of both spins, and are converged to about 5%, except beside narrow peaks and in dips. Those at the Fermi level are averaged over about 0.1 eV, so beside a steep edge they take in its tail.", "The rest of the states lies in shells that aren't named, such as most elements' outer s, or in no orbital, as between the atoms. Most metals' empty p shells aren't projected on, so their neighbours' counts and shares take in part of that weight."], "caution": "The crystal's structure or ground state is in some doubt; see the notes after the results.", "values": {"filled_shells": {"Cu 3d": {"electrons_per_atom": 9.7, "centre_eV": -3.83, "lower_mark_eV": -5.4, "upper_mark_eV": -2.5}, "Si 3p": {"electrons_per_atom": 3.5, "centre_eV": -4.65, "lower_mark_eV": -7.8, "upper_mark_eV": -0.8}}, "states_at_the_fermi_level_per_eV_per_atom": 0.23, "mean_states_per_eV_per_atom_in_ranges_from_the_fermi_level": {"−1.5 to 0 eV": 0.31, "−0.3 to 0 eV": 0.22, "0 to 0.3 eV": 0.23, "0 to 1.5 eV": 0.27}, "shares_at_the_fermi_level_percent": {"Si 3p": 46, "Cu 3d": 28, "the rest": 26}, "states_at_the_fermi_level_per_eV_per_atom_of_its_element": {"Cu 3d": 0.087, "Si 3p": 0.42}}, "structure": {"cell": {"a": 3.594, "c": 7.176}, "sites": [["Cu", "2a", 0, 0, 0], ["Cu", "4d", 0, 0.5, 0.25], ["Si", "2b", 0, 0, 0.5]], "relaxed_in": "r²SCAN", "starting_structure": "a calculated one from the Alexandria database"}, "ground_state": {"method": "r²SCAN", "program": "our DFT code", "energy_above_hull_meV_per_atom": 35, "magnetic_order": "none"}, "notes_on_the_results": {"notes": ["Within 1.5 eV of the Fermi level the density of states, per eV and atom and averaged over about 0.1 eV, is highest (0.46) at the lower end of that range. Within 1.5 eV of the Fermi level it is lowest (0.21) at the upper end of that range.", "The remaining notes are on the crystal's structure and ground state.", "Another structure of this formula, one built by analogy in space group Pmmn, lies 22 meV per atom below the crystal."]}, "run_times": {"this_property": ["Our DFT code, r²SCAN single point with density of states (4 atoms, 11×11×11 k-mesh, 20×20×20 k-mesh for the density of states): 19 s on 4 vCPUs (AMD EPYC)."]}}